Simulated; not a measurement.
{"formula": "CuMg3O4", "space_group": "Pm-3m", "property": "shifts of the vibrations at Γ with pressure", "method": {"name": "harmonic modes at Γ, from force constants by displacements in r²SCAN, in cells with 2% less and more volume, with the shape and atoms relaxed, in the same magnetic order", "program": "The DFT code, with our own scripts for the modes and their slopes", "known_error": "In our only test on a metal, Sb, the slope was nearly twice the measured one, while in 14 insulators without moments, half of 62 measured slopes, all under 10 cm⁻¹ per GPa, were met within 0.4."}, "notes": ["A Grüneisen parameter is −d ln ν/d ln V, and a slope is that times the frequency over the bulk modulus, both at zero pressure and 0 K.", "In our tests on 20 non-magnetic metals in r²SCAN, 1.5 times the k-points along each axis changed the highest line's Grüneisen parameter by 3% or less in 18, and by 10 and 14% in the other two.", "The magnetic order lowers the symmetry, and so splits some lines. Their means are given.", "In our tests, two codes' Grüneisen parameters differed by up to 0.15 for lines above 170 cm⁻¹, and mostly by up to 0.4 for those from 90 to 150, and none under 90 was compared.", "The k-points can move a metal's low modes far: in our tests a denser mesh raised one by half in one metal, and made a large imaginary one real in another.", "The remaining notes are on the crystal's structure and ground state.", "Without a U, r²SCAN can turn an insulating oxide or halide with moments into a metal.", "r²SCAN can give a metal moments that are too large, or that the real one lacks, and can choose the wrong order."], "caution": "Some of these results are doubtful; see the notes after them.", "structure": {"cell": {"a": 4.199}, "sites": [["Cu", "1a", 0, 0, 0], ["Mg", "3c", 0, 0.5, 0.5], ["O", "1b", 0.5, 0.5, 0.5], ["O", "3d", 0.5, 0, 0]], "relaxed_in": "r²SCAN", "starting_structure": "a calculated one from the Materials Project"}, "values": {"highest_mode_slope_cm-1_per_GPa": 4.1, "highest_mode_gruneisen_parameter": 1.34, "least_gruneisen_parameter_of_modes_from_50_cm-1": 0.61, "modes": [{"frequency_cm-1": 215, "symmetry": "T1u", "allowed_in": "infrared", "gruneisen_parameter": 0.75, "slope_cm-1_per_GPa": 0.9, "kinetic_energy_and_motion": "Cu 57%, Mg 30%"}, {"frequency_cm-1": 273, "symmetry": "T2u", "allowed_in": "neither Raman nor infrared", "gruneisen_parameter": 0.61, "slope_cm-1_per_GPa": 1.0, "kinetic_energy_and_motion": "Mg 82%, O 18%"}, {"frequency_cm-1": 383, "symmetry": "T1u", "allowed_in": "infrared", "gruneisen_parameter": 1.91, "slope_cm-1_per_GPa": 4.2, "kinetic_energy_and_motion": "O 46%, Mg 45%; stretches Cu–O"}, {"frequency_cm-1": 413, "symmetry": "T1u", "allowed_in": "infrared", "gruneisen_parameter": 1.69, "slope_cm-1_per_GPa": 4.0, "kinetic_energy_and_motion": "Mg 72%, O 28%; stretches Mg–O"}, {"frequency_cm-1": 433, "symmetry": "T1u", "allowed_in": "infrared", "gruneisen_parameter": 2.13, "slope_cm-1_per_GPa": 5.3, "kinetic_energy_and_motion": "O 82%, Mg 16%; stretches Mg–O"}, {"frequency_cm-1": 459, "symmetry": "T2u", "allowed_in": "neither Raman nor infrared", "gruneisen_parameter": 2.04, "slope_cm-1_per_GPa": 5.3, "kinetic_energy_and_motion": "O 82%, Mg 18%; stretches Mg–O"}, {"frequency_cm-1": 536, "symmetry": "T1u", "allowed_in": "infrared", "gruneisen_parameter": 1.34, "slope_cm-1_per_GPa": 4.1, "kinetic_energy_and_motion": "O 100%; stretches Mg–O"}], "bulk_modulus_GPa": 175}, "ground_state": {"method": "r²SCAN", "program": "dft", "energy_above_hull_meV_per_atom": 30, "magnetic_order": "antiferromagnetic"}, "notes_on_the_results": {"notes": ["If it's really a metal, free electrons largely hide the infrared lines.", "Its harmonic spectrum, by frozen waves, has a mode of 375i cm⁻¹ at R, so the crystal may distort at 0 K, and all of this is for the undistorted structure. r²SCAN can invent an imaginary mode in a magnetic metal: in our test it gave a stable ferromagnet (hcp Co) a large one, in two programs.", "The remaining notes are on the crystal's structure and ground state.", "In its magnetic order, a distortion strains the crystal by up to 0.3%, which is averaged out in the structure that is given."]}, "run_times": {"this_property": ["r²SCAN relaxation in a fixed cell, 7 runs (16 atoms, 576 k-points, spin-polarised, 1 step): 11 to 21 s each on 16 vCPUs (AMD EPYC), summing to 1.7 min.", "r²SCAN finite-difference Γ-point phonons with their ground state, 3 runs (16 atoms, 576 k-points, spin-polarised): 10 to 12 min each on 16 vCPUs (AMD EPYC), summing to 34 min.", "Together these used 9.5 vCPU-hours."]}}